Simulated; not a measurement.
{"formula": "LiFeI4", "space_group": "P-42c", "property": "electric field gradients and quadrupole couplings", "method": {"name": "r²SCAN+U+rVV10 (U = 2.5 eV on Fe)", "program": "dft", "known_error": "In our tests on 74 crystals, none a known magnet or with a U, 83 quadrupole couplings lay typically 10% from the measured ones, but small ones can be far off, and in four salts with nearly degenerate d orbitals Fe's Mössbauer splittings were mostly 1.6 to 3 times too large."}, "notes": ["The gradients are for atoms at rest. Vzz is the tensor's principal value of largest size. A coupling is the size of eQVzz/h, for the isotope's tabulated quadrupole moment Q (Stone, IAEA, INDC(NDS)-0833, 2021).", "Spin–orbit coupling is left out, which can move the gradients at and beside I. In our tests it moved some heavy elements' by next to nothing, and Bi's in Bi₂Se₃ by over half.", "The gradients are those of the magnetic state, whose order, uneven filling of the orbitals or slight distortion can give a site a gradient or an asymmetry that the structure's symmetry forbids. Where it makes a site's atoms differ, the largest is given. An NQR line leaves out the hyperfine field of that order, which would split it.", "The remaining notes are on the crystal's structure and ground state.", "In our tests on five chlorides and bromides, the gap in r²SCAN with a U was up to 1.5 eV too narrow.", "With spin–orbit coupling a gap in r²SCAN+U+rVV10 is usually too narrow, so it needn't be nearer the real one than the gap without.", "r²SCAN+U+rVV10 can choose the wrong magnetic order, or give one to a crystal that really has none."], "caution": "Some of these results are doubtful; see the notes after them.", "values": {"sites": {"Li": {"Vzz_1e21_V_per_m2": 0.0}, "Fe": {"Vzz_1e21_V_per_m2": 0.83, "asymmetry": 0.94}, "I": {"Vzz_1e21_V_per_m2": 31.9, "asymmetry": 0.24, "Vzz_axis": "towards a neighbouring Fe", "isotope": "127I", "quadrupole_coupling_size_MHz": 530, "highest_NQR_line_MHz": 157}}}, "structure": {"cell": {"a": 6.23, "c": 11.718}, "sites": [["Li", "2e", 0, 0, 0], ["Fe", "2b", 0.5, 0, 0.25], ["I", "8n", 0.2512, 0.2688, 0.6274]], "relaxed_in": "r²SCAN+U+rVV10 (U = 2.5 eV on Fe)", "starting_structure": "a calculated one, made by putting other elements into a structure from the Materials Project or the Crystallography Open Database and relaxing it with the learned potential PET-OMat"}, "ground_state": {"method": "r²SCAN+U+rVV10", "program": "dft", "energy_above_hull_meV_per_atom": 64, "magnetic_order": "antiferromagnetic"}, "notes_on_the_results": {"notes": ["By Löwdin's projections, I's p orbital along the axis of Vzz holds 1.68 electrons, and the two across it 1.89 each on average. These counts move charge from anions to cations, so they compare only between sites with like neighbours, and to about 0.03 electron. In our tests such counts followed large changes of a gradient, but not always those of about 10%.", "At Li, Vzz is under 0.005 in size, and is counted as zero.", "Where the asymmetry is near 1, Vzz's sign and axis say little."]}, "run_times": {"this_property": ["r²SCAN+U+rVV10 single point with electric field gradients (12 atoms, 100 k-points, spin-polarised): 39 s on 16 vCPUs (AMD EPYC).", "r²SCAN+U+rVV10 single point (12 atoms, 100 k-points, spin-polarised): 86 s on 16 vCPUs (Intel Xeon).", "Together these used 33 vCPU-minutes."]}}